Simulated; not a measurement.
{"formula": "SrCaMgBr6", "space_group": "P-31c", "property": "refractive index and optical absorption", "method": {"name": "r²SCAN+rVV10 by independent particles, moved to HSE06's gap, without excitons, local fields, phonons or spin–orbit coupling", "program": "dft", "known_error": "In our tests on 54 crystals with direct gaps over 1.2 eV, it missed the refractive index measured below the gap by 3% on average, while Abbe numbers were about a quarter too high, and absorption near the edge was often only half the measured."}, "notes": ["The onsets rest on HSE06's gap, which is too narrow in such halides, and leave out excitons, which lower a real edge and so take back part of that error. In our tests on five, that gap lay from 1.5 eV under the measured edge of absorption to 0.3 above it.", "The remaining notes are on the crystal's structure and ground state.", "The gap of a halide in r²SCAN+rVV10 is typically 25 to 35% too narrow, by our tests."], "caution": "Some of these results are doubtful; see the notes after them.", "values": {"refractive_index_at_long_wavelengths": 1.78, "electronic_permittivity": 3.17, "refractive_index_at_589_nm": 1.81, "refractive_index_at_589_nm_by_polarisation": {"across c": 1.82, "along c": 1.8}, "birefringence_at_long_wavelengths": 0.015, "birefringence_at_589_nm": 0.016, "abbe_number": 35, "onset_of_direct_absorption_at_1_per_μm_eV": 5.7, "onset_above_band_gap_eV": 0.15, "onset_of_direct_absorption_at_10_per_μm_eV": 6.2, "direct_absorption_at_589_nm_per_μm": 0, "efficiency_of_an_ideal_solar_cell_0.5_μm_thick_by_direct_absorption_percent": 0.0}, "structure": {"cell": {"a": 7.107, "c": 13.015}, "sites": [["Sr", "2b", 0, 0, 0], ["Ca", "2c", "1/3", "2/3", 0.25], ["Mg", "2d", "2/3", "1/3", 0.25], ["Br", "12i", 0.0209, 0.3662, 0.6303]], "relaxed_in": "r²SCAN+rVV10", "starting_structure": "a calculated one from the Alexandria database"}, "ground_state": {"method": "r²SCAN+rVV10", "program": "dft", "energy_above_hull_meV_per_atom": 31, "magnetic_order": "none"}, "notes_on_the_results": {"notes": ["Every transition is moved up by 0.52 eV, which makes the least direct gap 5.55 eV, as in HSE06. That is also its band gap.", "The transition across r²SCAN+rVV10's least direct gap, at Γ, is allowed: its Kane energy 2|p|²/m is 2.48 eV, as a mean over polarisations (0.00 across c and 7.4 along c).", "Some polarisation reaches 1 per μm at 5.57 eV, and at 5.78 eV all of them do, a spread of 0.20 eV. By axis, it is first reached at 5.78 eV across c and 5.57 eV along c.", "Up to 13 eV, the mean ε₂, smoothed by 0.1 eV, has a peak of 5.7 at 7.8 eV.", "Spin–orbit coupling, which is left out, narrows the band gap by 0.10 eV, and may move the onsets by as much."]}, "run_times": {"this_property": ["HSE06 single point with band energies (18 atoms, 12 k-points, bands at 3 k-points): 23 s on 16 vCPUs (Intel Xeon).", "r²SCAN+rVV10 single point with independent-particle optics (18 atoms, 48 k-points, 191 bands, k·p interpolation between the k-points): 81 s on 4 vCPUs (Intel Xeon).", "r²SCAN+rVV10 single point with independent-particle optics (18 atoms, 48 k-points, 1 k-point for the optics, 74 empty bands): 41 s on 4 vCPUs (Intel Xeon).", "Together these used 14 vCPU-minutes."]}}